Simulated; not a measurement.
{"property": "charge levels of a point defect", "host": "hexagonal La₂O₃", "formula": "La2O3", "space_group": "P-3m1", "defect": "N on a site of O", "symbol": "N_O", "method": "The defects' values and the gaps are calculated by DFT, and not measured. The main ones are the hybrid HSE06's, with PBE0's and r²SCAN's beside them where those were obtained. The program is the DFT code, a plane-wave PAW code, at 420 eV, with one mean-value k-point in each supercell. In every functional the cell is held at r²SCAN's lattice, and the host's sites and the distances between them are r²SCAN's. At each charge r²SCAN relaxed many starts in the small cell (sites, bonds made or broken, spins and random moves), and the best of those in the main cell. HSE06 then relaxed the best few at the charges that might be stable, with further starts where a carrier might settle on one atom. PBE0, whose gap is wider, relaxed HSE06's lowest states again. Charged cells have Kumagai and Oba's correction (Phys. Rev. B 89, 195205), by our own code, with the static permittivity. Band edges are the perfect crystal's in the same functional, a hybrid's from a coarse mesh plus r²SCAN's change to a fine one, and they aren't shifted to the measured gap. As a check of the size, r²SCAN's lowest structures were relaxed again in the large cell. There is no spin–orbit coupling, dispersion term or vibrational energy. Each run's spin is collinear and fixed. Open shells with no net spin were tried only on dangling bonds in a covalent crystal, or where some moments had turned over by themselves. Holes on separate anions were mostly tried only with parallel spins, so their net spin is undecided.", "known_error": "Against 60 measured levels of pairs, most of them in Si and none a deep one in an oxide, this method's HSE06 missed by 0.09 eV on average and by at most 0.42, so close levels or spins may be in the wrong order, and 14 of the 60 came out metastable or at or beyond a band's edge. Against 18 measured binding energies HSE06 missed by 0.21 eV on average and by at most 0.74, nearly always binding too strongly. Other functionals' values weren't checked against measurements. Levels in wide-gap oxides and nitrides are probably less sure, since they move with the share of exact exchange. The large cell moved about 95% of r²SCAN's levels and bindings by 0.09 eV or less, though it tends to move a layered host's further. Searching 61 defects again, with three times the random moves, found a lower state in HSE06 for 5 of them, by 0.2 to 0.5 eV, and at 7 of 183 stable charges.", "definitions": "Each charge has the lowest sites, shape and spin that were found for it, so a level may join states on unlike sites. Levels are thermodynamic. Stable charges, structures and unlabelled values are HSE06's. A level at or just beyond an edge is of a localised state, and may lie inside the real gap, above all where HSE06's is too narrow. Another functional's values are for the same charges, from its own valence band, and may lie outside its own gap. They're left out where no such state was obtained in it, or its lowest isn't counted. A state isn't counted if a carrier has over 30% of its weight spread on the far half of the atoms, so shallow, hydrogen-like levels are missing, and such a donor or acceptor shows as charged across the gap. Nor is one in which the host breaks down at an extreme charge, by joining its anions with more holes than the parts bring or by further atoms leaving their sites, though most that have a milder charge's shape do count, as do most pairs with v_O at +2. Such states weren't searched in full. A state's energy is its cell's less the perfect cell's, with its electrons exchanged at the valence band's top and no reservoir for its atoms. Its nearest atoms are in Å from its middle. An atom's moment is the spin in its share of the cell, which can be a neighbour's dangling bond's. A small v is a vacancy.", "notes_with_values_in_HSE06_unless_they_name_another_method": ["Some of these results are doubtful; see the notes after them."], "band_gap_eV": {"HSE06": 5.31, "PBE0": 6.05, "r2SCAN": 4.23}, "stable_charges_in_HSE06": [7, 5, 4, 2, 0, -1], "charge_transition_levels": [{"transition": "(+7/+5)", "above_valence_band_eV": {"HSE06": 0.6, "PBE0": 0.96, "r2SCAN": -0.38, "r2SCAN_in_the_large_cell": -0.58}, "below_conduction_band_in_HSE06_eV": 4.71}, {"transition": "(+5/+4)", "above_valence_band_eV": {"HSE06": 1.08, "PBE0": 1.44, "r2SCAN": 0.3, "r2SCAN_in_the_large_cell": 0.41}, "below_conduction_band_in_HSE06_eV": 4.23}, {"transition": "(+4/+2)", "above_valence_band_eV": {"HSE06": 1.66, "PBE0": 2.04, "r2SCAN": 0.88, "r2SCAN_in_the_large_cell": 0.85}, "below_conduction_band_in_HSE06_eV": 3.64}, {"transition": "(+2/0)", "above_valence_band_eV": {"HSE06": 1.93, "PBE0": 2.3, "r2SCAN": 1.1, "r2SCAN_in_the_large_cell": 1.09}, "below_conduction_band_in_HSE06_eV": 3.38}, {"transition": "(0/-1)", "above_valence_band_eV": {"HSE06": 2.31, "PBE0": 2.71, "r2SCAN": 1.57, "r2SCAN_in_the_large_cell": 1.58}, "below_conduction_band_in_HSE06_eV": 3.0}], "levels_of_metastable_charges_between": [{"transition": "(+7/+6)", "above_valence_band_eV": {"HSE06": 0.89, "PBE0": 1.26}, "below_conduction_band_in_HSE06_eV": 4.42}, {"transition": "(+6/+5)", "above_valence_band_eV": {"HSE06": 0.31, "PBE0": 0.66}, "below_conduction_band_in_HSE06_eV": 5.0}, {"transition": "(+4/+3)", "above_valence_band_eV": {"HSE06": 1.72, "PBE0": 2.1, "r2SCAN": 0.91, "r2SCAN_in_the_large_cell": 0.77}, "below_conduction_band_in_HSE06_eV": 3.58}, {"transition": "(+3/+2)", "above_valence_band_eV": {"HSE06": 1.6, "PBE0": 1.98, "r2SCAN": 0.84, "r2SCAN_in_the_large_cell": 0.92}, "below_conduction_band_in_HSE06_eV": 3.7}, {"transition": "(+2/+1)", "above_valence_band_eV": {"HSE06": 2.08, "PBE0": 2.47, "r2SCAN": 1.34, "r2SCAN_in_the_large_cell": 1.29}, "below_conduction_band_in_HSE06_eV": 3.22}, {"transition": "(+1/0)", "above_valence_band_eV": {"HSE06": 1.77, "PBE0": 2.13, "r2SCAN": 0.86, "r2SCAN_in_the_large_cell": 0.89}, "below_conduction_band_in_HSE06_eV": 3.54}], "states": [{"method": "HSE06", "charge": 7, "stable_for_fermi_levels_eV": [0.0, 0.6], "net_spin_μB": 0, "structure": "One O lies between the sites, with 1 N at 1.34 Å, 5 O at 2.20 to 2.70 Å and 3 La at 2.48 to 2.67 Å. One N lies between the sites, with 4 O at 1.34 to 1.40 Å and 3 La at 2.70 to 2.81 Å. A 4-fold site of O is empty, 1.24 Å from the O and 2.51 Å from the N. A 4-fold site of O is empty, 3.70 Å from the O and 2.93 Å from the N. The two empty sites are 4.88 Å apart. Those two atoms are 1.34 Å apart. Of the host's other atoms, these have drawn together: La–O from 3.67 to 2.82 Å. Of the host's other atoms, these have drawn apart: La–O from 2.37 to 3.38 Å and La–O from 2.37 to 3.36 Å.", "energy_eV": {"HSE06": 176.666}, "of_which_Kumagai_Oba_correction_eV": 2.406, "nearest_atoms": ["O 0.72 -0.42 0.27", "N -0.37 0.21 0.71", "O -0.42 1.52 0.29", "O -1.52 -0.42 0.31", "O -0.32 0.19 2.10", "La 2.11 1.47 1.08", "La -0.22 -2.57 1.11", "La 3.87 -2.23 1.17", "La 1.71 -0.98 -2.14", "O 3.54 -2.04 -1.16", "La -4.28 2.44 -2.14", "La -2.06 -1.21 -2.21", "La 0.01 2.41 -2.24", "O -0.16 -2.36 -1.34", "O 1.95 1.34 -1.37", "La -2.57 1.45 1.67", "O -4.06 2.32 0.27", "O -2.11 3.24 -3.31", "O -3.86 0.15 -3.29", "O 1.74 -3.10 2.35", "O 3.56 0.07 2.34", "O -0.24 0.14 -3.31", "La -2.19 1.26 -5.03", "La 1.89 -1.08 4.09", "O -0.14 4.47 -1.20"], "next_state_found": {"method": "HSE06", "higher_by_eV": {"HSE06": 0.21}, "net_spin_μB": 0, "structure": "One O lies between the sites, with 1 N at 1.23 Å, 2 O at 2.14 to 2.15 Å and 3 La at 2.60 to 2.97 Å. One O lies between the sites, with 1 N at 1.23 Å, 2 O at 2.14 to 2.15 Å and 3 La at 2.59 to 2.95 Å. One N lies between the sites, with 3 O at 1.23 to 1.24 Å and 3 La at 2.88 to 3.02 Å. A 6-fold site of O is empty, 3.80 Å from the O, 3.78 Å from the O and 3.12 Å from the N. A 4-fold site of O is empty, 3.12 Å from the O, 1.10 Å from the O and 2.33 Å from the N. A 4-fold site of O is empty, 1.08 Å from the O, 3.10 Å from the O and 2.31 Å from the N. Of the host's other atoms, these have drawn together: La–O from 3.67 to 2.61 Å, La–O from 3.67 to 2.46 Å and La–O from 3.67 to 2.50 Å. Of the host's other atoms, these have drawn apart: La–O from 2.45 to 4.00 Å, O–La from 2.45 to 3.43 Å and O–La from 2.45 to 3.34 Å."}}, {"method": "HSE06", "charge": 6, "stable_for_fermi_levels_eV": null, "net_spin_μB": 1, "structure": "One N lies between the sites, with 3 O at 1.32 to 1.35 Å and 3 La at 2.57 to 2.89 Å. A 4-fold site of O is empty, 2.64 Å from the N. Of the host's other atoms, these have drawn together: La–La from 3.77 to 3.17 Å and La–O from 3.67 to 2.59 Å. Of the host's other atoms, these have drawn apart: La–O from 2.37 to 3.37 Å and La–O from 2.37 to 3.24 Å. Its largest moments, in μB, are 0.44 on N, 0.18 on O, 0.18 on O and 0.15 on O.", "energy_eV": {"HSE06": 177.554}, "of_which_Kumagai_Oba_correction_eV": 1.921}, {"method": "HSE06", "charge": 5, "stable_for_fermi_levels_eV": [0.6, 1.08], "net_spin_μB": 0, "structure": "One O lies between the sites, with 1 N at 1.24 Å, 1 O at 2.11 Å and 3 La at 2.55 to 3.06 Å. One O lies between the sites, with 1 N at 1.24 Å, 1 O at 2.11 Å and 3 La at 2.56 to 3.07 Å. One N lies 0.91 Å from a 4-fold site of O, with 2 O at 1.24 Å and 4 La at 2.78 to 3.31 Å. A 4-fold site of O is empty, 1.13 Å from the O, 3.10 Å from the O and 2.36 Å from the N. A 4-fold site of O is empty, 3.08 Å from the O, 1.13 Å from the O and 2.36 Å from the N. The two empty sites are 3.94 Å apart. Of the host's other atoms, these have drawn together: La–O from 3.67 to 2.65 Å.", "energy_eV": {"HSE06": 177.86}, "of_which_Kumagai_Oba_correction_eV": 1.319, "nearest_atoms": ["O -0.60 -0.87 -0.10", "O 0.43 0.97 -0.11", "N -0.18 0.11 -0.75", "La 3.18 0.42 1.16", "La 1.23 -2.97 1.16", "La 1.16 4.00 1.17", "La -2.89 -3.04 1.18", "La -1.03 0.58 1.95", "La -0.82 -2.03 -2.41", "La 1.34 1.72 -2.43", "O -0.82 -3.72 2.46", "O 2.82 2.57 2.44", "O -2.64 -2.93 -1.24", "O 3.04 0.57 -1.26", "O 1.20 3.75 -1.26", "O 1.04 -2.92 -1.27", "O 1.10 -0.58 2.51", "O -2.63 1.49 0.47", "O -0.75 2.81 2.57", "O -2.81 -0.78 2.60", "O 1.16 -0.66 -3.45", "La -2.85 1.62 -2.00", "O -0.83 2.51 -3.35", "O -2.64 -0.61 -3.34", "La 1.22 1.62 4.22", "La -0.86 -1.91 4.23"], "next_state_found": {"method": "HSE06", "higher_by_eV": {"HSE06": 0.18}, "net_spin_μB": 0, "structure": "One O lies between the sites, with 1 N at 1.26 Å, 1 O at 2.09 Å and 3 La at 2.55 to 2.99 Å. One N lies between the sites, with 2 O at 1.25 to 1.26 Å and 5 La at 2.86 to 3.09 Å. One O lies between the sites, with 1 N at 1.25 Å, 1 O at 2.09 Å and 3 La at 2.56 to 3.04 Å. A 4-fold site of O is empty, 3.09 Å from the O, 2.15 Å from the N and 1.14 Å from the O. A 4-fold site of O is empty, 1.87 Å from the O, 1.91 Å from the N and 1.81 Å from the O. A 4-fold site of O is empty, 1.09 Å from the O, 2.15 Å from the N and 3.07 Å from the O. Of the host's other atoms, these have drawn together: La–O from 3.67 to 2.76 Å."}}, {"method": "HSE06", "charge": 4, "stable_for_fermi_levels_eV": [1.08, 1.66], "net_spin_μB": 1, "structure": "One N lies 0.94 Å from a 4-fold site of O, with 2 O at 1.34 Å and 4 La at 2.69 to 3.25 Å. Of the host's other atoms, these have drawn together: La–O from 3.67 to 2.78 Å. Of the host's other atoms, these have drawn apart: O–La from 2.37 to 3.32 Å and O–La from 2.37 to 3.27 Å. Its largest moments, in μB, are 0.58 on N, 0.19 on O and 0.19 on O.", "energy_eV": {"HSE06": 178.937}, "of_which_Kumagai_Oba_correction_eV": 0.718, "nearest_atoms": ["N 0.00 0.00 0.00", "O 0.77 0.85 0.70", "O -0.32 -1.10 0.71", "La 1.49 1.54 -1.62", "La -0.59 -2.07 -1.61", "La -0.82 0.46 2.55", "O -2.48 1.42 1.21", "O 1.35 -0.78 -2.81", "La -2.60 1.48 -1.26", "O 3.30 0.40 -0.62", "O 1.31 -3.08 -0.62", "O -0.62 2.38 -2.66", "O -2.42 -0.72 -2.66", "O 1.37 -0.74 3.34", "La 3.33 0.31 1.81", "La 1.40 -3.05 1.81"], "next_state_found": {"method": "HSE06", "higher_by_eV": {"HSE06": 0.33}, "net_spin_μB": 1, "structure": "One O lies between the sites, with 1 N at 1.35 Å, 1 O at 2.18 Å and 4 La at 2.44 to 3.14 Å. One N lies between the sites, with 2 O at 1.31 to 1.35 Å and 4 La at 2.53 to 3.31 Å. A 4-fold site of O is empty, 1.33 Å from the O and 2.42 Å from the N. A 4-fold site of O is empty, 3.45 Å from the O and 2.47 Å from the N. The two empty sites are 3.94 Å apart. Those two atoms are 1.35 Å apart. Its largest moments, in μB, are 0.56 on N, 0.21 on O and 0.14 on O."}}, {"method": "HSE06", "charge": 3, "stable_for_fermi_levels_eV": null, "net_spin_μB": 2, "structure": "One N lies on a 6-fold site of O, with 1 O at 1.24 Å and 6 La at 2.73 to 3.13 Å. One O lies between the sites, with 1 N at 1.24 Å, 3 La at 2.52 to 2.66 Å and 4 O at 3.07 to 3.16 Å. A 4-fold site of O is empty, 3.37 Å from the N and 2.16 Å from the O. Those two atoms are 1.24 Å apart. Its largest moments, in μB, are 1.26 on N and 0.54 on O.", "energy_eV": {"HSE06": 180.66}, "of_which_Kumagai_Oba_correction_eV": 0.64}, {"method": "HSE06", "charge": 2, "stable_for_fermi_levels_eV": [1.66, 1.93], "net_spin_μB": 1, "structure": "One N lies on a 6-fold site of O, with 1 O at 1.36 Å and 6 La at 2.71 to 2.96 Å. One O lies between the sites, with 1 N at 1.36 Å, 3 La at 2.38 to 2.58 Å and 1 O at 3.04 Å. A 4-fold site of O is empty, 3.10 Å from the N and 1.83 Å from the O. Those two atoms are 1.36 Å apart. Its largest moments, in μB, are 0.71 on N and 0.21 on O.", "energy_eV": {"HSE06": 182.265}, "of_which_Kumagai_Oba_correction_eV": 0.278, "nearest_atoms": ["N -1.02 0.59 0.88", "O 0.04 -0.02 0.30", "La 1.04 2.00 -0.45", "La -1.21 -1.90 -0.45", "La 3.06 -1.76 -0.40", "La 1.08 -0.65 2.57", "O 2.76 -1.59 -2.76", "La 0.96 -0.55 -3.85", "O -0.87 -1.67 -2.81", "O 1.00 1.59 -2.81", "La -3.00 1.73 -0.57", "La -0.99 2.91 2.54", "La -3.02 -0.60 2.56", "O 1.04 -2.83 0.89", "O 3.00 0.52 0.90", "O -3.01 -0.58 -1.19", "O -1.00 2.90 -1.19", "O -2.90 1.67 3.15", "O 0.97 1.66 3.09", "O -0.99 -1.70 3.11"], "next_state_found": {"method": "HSE06", "higher_by_eV": {"HSE06": 0.07}, "net_spin_μB": 1, "structure": "One N lies 0.68 Å from a 4-fold site of O, with 1 O at 1.36 Å and 4 La at 2.44 to 2.78 Å. Its largest moments, in μB, are 0.67 on N and 0.27 on O."}}, {"method": "HSE06", "charge": 1, "stable_for_fermi_levels_eV": null, "net_spin_μB": 0, "structure": "One N lies on a 6-fold site of O, with 1 O at 1.53 Å and 6 La at 2.67 to 2.84 Å. One O lies between the sites, with 1 N at 1.53 Å and 4 La at 2.32 to 3.22 Å. A 4-fold site of O is empty, 3.02 Å from the N and 1.61 Å from the O. Those two atoms are 1.53 Å apart.", "energy_eV": {"HSE06": 184.346}, "of_which_Kumagai_Oba_correction_eV": 0.07}, {"method": "HSE06", "charge": 0, "stable_for_fermi_levels_eV": [1.93, 2.31], "net_spin_μB": 1, "structure": "One N lies on a 6-fold site of O, with 6 La at 2.75 to 2.77 Å and 6 O at 3.14 to 3.15 Å. Its largest moments, in μB, are 0.90 on N.", "energy_eV": {"HSE06": 186.116}, "of_which_Kumagai_Oba_correction_eV": 0, "nearest_atoms": ["N 0.00 0.00 0.00", "La 1.99 -1.15 1.52", "La 1.99 1.15 -1.53", "La 0.00 -2.30 -1.53", "La -2.00 -1.15 1.52", "La 0.00 2.31 1.52", "La -2.00 1.15 -1.53", "O 1.95 -1.13 -2.18", "O 1.96 1.14 2.18", "O 0.00 -2.26 2.18", "O -1.96 1.14 2.18", "O -1.96 -1.13 -2.18", "O -0.01 2.27 -2.18"]}, {"method": "HSE06", "charge": -1, "stable_for_fermi_levels_eV": [2.31, 5.31], "net_spin_μB": 0, "structure": "One N lies on a 4-fold site of O, with 4 La at 2.33 to 2.38 Å and 3 O at 2.96 Å.", "energy_eV": {"HSE06": 188.425}, "of_which_Kumagai_Oba_correction_eV": 0.048, "nearest_atoms": ["N 0.00 0.00 0.00", "La -1.94 -1.12 0.61", "La 0.00 2.25 0.61", "La 1.95 -1.12 0.61", "La 0.00 0.00 -2.38", "O 2.00 -1.16 -1.85", "O 0.00 2.31 -1.85", "O -2.00 -1.16 -1.85", "O 2.05 1.19 2.20", "O -2.05 1.19 2.21", "O 0.00 -2.38 2.21", "La 0.00 0.01 3.63"]}], "search": {"charges_tried": [-7, -6, -5, -4, -3, -2, -1, 0, 1, 2, 3, 4, 5, 6, 7, 8], "r2SCAN_relaxations_in_the_small_cell": 1139, "r2SCAN_relaxations_in_the_main_cell": 111, "HSE06_relaxations": 54}, "host_crystal": {"lattice": "relaxed in r²SCAN", "primitive_cell_Å": ["3.9357 0.0000 0.0000", "-1.9679 3.4085 0.0000", "0.0000 0.0000 6.1240"], "atoms_Å": ["La 0.0000 2.2723 1.5072", "La 1.9679 1.1362 4.6168", "O 0.0000 0.0000 0.0000", "O 0.0000 2.2723 3.9570", "O 1.9679 1.1362 2.1670"], "static_permittivity_in_r2SCAN_xx_yy_zz": [25.8, 25.8, 26.6], "supercells": {"small": {"atoms": 70, "nearest_image_Å": 10.4}, "main": {"atoms": 120, "nearest_image_Å": 13.6, "matrix": [[2, 4, 0], [2, -2, 0], [-1, -2, -2]], "k_point": [0.397, -0.188, -0.208]}, "large": {"atoms": 240, "nearest_image_Å": 17}}}, "notes_on_the_results": {"notes_with_values_in_HSE06_unless_they_name_another_method": ["N_O(+7) has more of the host's atoms off their sites than at -1, so its further carriers may be held by the rearranged host as much as by the defect.", "N_O(+7) moves, in r²SCAN, by +0.36 eV in the large cell, so its energy isn't converged with the size.", "N_O(+7) fits a point charge poorly, so its correction may be off by 0.3 eV, by a rough estimate.", "N_O(+5) has more of the host's atoms off their sites than at -1, so its further carriers may be held by the rearranged host as much as by the defect.", "N_O(+5) fits a point charge poorly, so its correction may be off by 0.2 eV, by a rough estimate.", "N_O(+4) fits a point charge poorly, so its correction may be off by 0.2 eV, by a rough estimate.", "N_O(+2) has more of the host's atoms off their sites than at -1, so its further carriers may be held by the rearranged host as much as by the defect.", "As the cell gives it, N_O would also take the charge -2 and -3 within 0.5 eV of the conduction band. That isn't counted, as those electrons may be the host's own, and so may those of any level as near to that band.", "In HSE06 with r²SCAN's changes in the large cell added, N_O(+3) would be stable from 1.58 to 1.69 eV, so the skipping of that charge may come from the cell's size.", "In HSE06 the host traps a hole by itself, 0.28 eV from the band's edge, so a further one that a defect holds no more than 0.05 eV deeper isn't counted."]}, "run_times": ["search of many r²SCAN relaxations, four at a time, in the small cell, 16 runs (70 atoms): 1,154 to 4,280 s each on 16 vCPUs (AMD EPYC).", "r²SCAN relaxation, in the main cell, 112 runs: 55 to 908 s each on 8 vCPUs (AMD EPYC).", "HSE06 band edges, in the primitive cell (5 atoms): 10 s on 32 vCPUs (AMD EPYC).", "r²SCAN band edges, in the primitive cell, 2 runs (5 atoms): 4 to 11 s each on 32 vCPUs (AMD EPYC).", "HSE06 relaxation, in the main cell, 55 runs: 6 to 38 s each on one H100.", "r²SCAN relaxation, in the large cell, 16 runs: 5 to 43 s each on one H100.", "PBE0 relaxation, in the main cell, 16 runs: 5 to 13 s each on one H100.", "PBE0 band edges, in the primitive cell (5 atoms): 8 s on 32 vCPUs (AMD EPYC)."]}